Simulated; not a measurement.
{"title": "Selective deposition: Ru(EtCp)₂ [bis(ethylcyclopentadienyl)ruthenium] on a layer of the inhibitor hexyne [3-hexyne] on bare TiN(100)", "layer": {"each_molecule_binds_by": "hexyne → C₆H₉* + ½ H₂", "molecules_in_the_full_cell": 5, "molecules_per_nm2": 2.8, "note": "The layer is taken as given here, whether or not it would form and last at a process's temperature."}, "notation": "A star marks what is bound to the surface, and an inhibitor's group is written as its formula in square brackets.", "series": [{"series": "Selective deposition: Ru(EtCp)₂ [bis(ethylcyclopentadienyl)ruthenium] on a layer of hexyne [3-hexyne] on each surface", "what_changes": "the surface"}, {"series": "Selective deposition: each precursor on a layer of hexyne [3-hexyne] on bare TiN(100)", "what_changes": "the precursor"}, {"series": "Selective deposition: Ru(EtCp)₂ [bis(ethylcyclopentadienyl)ruthenium] on a layer of each inhibitor on bare TiN(100)", "what_changes": "the inhibitor"}], "method": {"slab": "The slab was cut from the bulk crystal, with 4 atomic layers. The lowest 2 are held at the bulk's places. Its pattern was then repeated in a wider cell. Learned potentials proposed the layer's packing. For this record DFT relaxed all but the 80 held atoms of the slab's 235 (Ti₈₀C₃₀H₄₅N₈₀), in a periodic cell of 13.36 by 13.36 Å at 90° (1.78 nm²) that is 30 Å high. Those atoms and that height are the full layer's.", "dft": "Plane-wave PAW DFT, with a cutoff of 510 eV (around which the plane waves fade out), a 2×2 mesh of k-points shifted from Γ by 0.5 and 0.5 of a step, Gaussian smearing of 0.2 eV and a dipole correction. Each gas is one molecule in a box, at the same cutoff. Structures were converged on r²SCAN+rVV10's own forces, to 0.05 eV/Å, or at worst 0.1, unless a doubt says otherwise, by our optimiser, in which a learned potential only chooses the next point. Each energy is then a single point with a search for lower electronic states, magnetic ones included. The values in optB88-vdW and rev-vdW-DF2 are such single points on r²SCAN+rVV10's structures, and not those methods' own minima or saddles.", "search": "The structures were proposed by the potential PET-MAD (PET-MAD-S 1.6, learned from r²SCAN without spin), with D3(BJ) added. For binding, the whole precursor was dropped on the layer from up to 40 starts, and the lowest were briefly annealed with the layer. A reaction's own start counts as bound too, unless the potential's way in to it has a hump that would hinder it. A lower start behind such a hump is noted, or listed as a reaction if it binds by over 1.8 eV. Each search's energies count from the lowest, in DFT, of a few forms of the layer alone, among them any lower one that it had itself made. These reactions were searched, unless a note says otherwise: the sort that is fastest on the clean face and up to two others, at the roomiest places that the layer leaves, and the likeliest of a few sorts of attack on the inhibitor. For each, the precursor was lowered into the layer from up to 40 starts, held with its bonds half made, and annealed. The lowest structures were climbed to saddles, or scanned along those bonds. Where the top was low, the precursor was also drawn back out by stages, to look for a higher point on its way in. DFT then converged the best path's top and its products, but didn't follow the path between them. A saddle has a negative curvature in DFT along the reacting bonds, and may have soft unstable motions besides. Where none was reached, the top is a structure that springs held, without the springs' energy, which can lie above or below the true saddle. Where the way in has a top too, the values are for the one whose free energy at 500 K is estimated to be higher, and each rate takes whichever is higher by its own method and temperature. A second learned potential also annealed some of the best structures, and its structure is used where DFT found that clearly lower. A lower pose or path, or another reaction altogether, may exist.", "states": "All of these are r²SCAN+rVV10's, unless a key names another method. An atom's number is its place in the cell, and a bonded neighbour is any atom within about 1.3 times the sum of the covalent radii, which at a saddle can be a mere contact. Energies count from the surface before the step, with any arriving gas far away. The dipole is the whole cell's, and is positive where its positive end is on top. The room above a site is the mean distance to the inhibitors' nearest heavy atom from points 1.5, 3 and 4.5 Å above it, each counted up to 6 Å. Positions are those of the precursor and the atoms that hold it, with the vacuum along +z.", "rates": "Rates are by transition-state theory, from each named method's energies on r²SCAN+rVV10's structures, with a value for each temperature. The spread is the range of the methods' logarithms. rev-vdW-DF2 and optB88-vdW are close kin, so their agreement shows little. Gases are ideal, with their translation, rigid rotation, symmetry number and spin. Estimated vibrations come from a rule of ours, which turns a gas's rigid motions into soft vibrations and is fitted to calculated ones, so their prefactors are only typical ones. On 919 calculated states, most of them outside that fit, it misses the free energy's thermal part by 12% on average (about 13-fold in a rate at 280 °C), and by far more with bulky ligands, so it's shifted to match a like calculated state where there is one. For a bulky precursor that is bonded or reacting on an insulator's layer, that shift instead comes from fits of ours to how tightly its structure is held, made on about 4,000 calculated states. With each face left out in turn, they miss those states' thermal part by 5% on average (about threefold in a rate at 250 °C). They're less sure in the most crowded states, and at a top that is no saddle. On a conductor's layer the same fits are used, and are less sure, since they were made on insulators. They're corrected there by half of their mean miss on the clean face, for that precursor or else for others. Every site is taken to cover 0.2 nm², to match the calculated one, to ignore its neighbours and to trap each molecule that strikes it while it's empty. Desorption follows from that by detailed balance. “At once” marks a constant over kT/h, about 10¹³ s⁻¹, where this theory fails and no spread is given. A reaction's rate is how fast an unreacted site is converted for good, if that were its only reaction. A product can fall back until its by-product leaves, or until a further step uses it up, which is assumed to take a second. Only the time that a site spends unreacted is counted, so a rate can exceed that step's. An H atom that splits off an arriving molecule on a metal is assumed not to return. The rate includes the wait for a molecule, so it can't exceed the collisions, and methods that all reach that limit may still differ on the barrier. Tunnelling, other conformers and a weakly bound molecule's free gliding are left out, so the spread isn't the whole error. These are single steps on an ideal face, and not rates of growth."}, "known_errors": ["This method's transition states missed our check against measurements: r²SCAN+rVV10 put 18 of 19, mostly of small molecules on silicon and metals, lower against the gas than experiments do, and was off by 0.38 eV on average (76% of their mean size, or 3.7 decades in a rate at 250 °C), and rev-vdW-DF2 by 0.30 eV (59%). A second check judged r²SCAN+rVV10's mean errors by pass marks that we fixed beforehand. Its measurements are mostly of small molecules, and its desorptions mostly of weakly bound ones, near 200 K. The 55 free-energy barriers to desorption from metals were 22% off, mostly too high, which passes, but is no better than guessing one value for all (rev-vdW-DF2 was 30% off, mostly too low, and misses). Without Au and Ag r²SCAN+rVV10's error is 32%, which would miss. The 31 on bare oxides and graphite were 18% off, which passes (rev-vdW-DF2 was 29% off, and misses). The 20 prefactors of desorption were 1.5 decades off, mostly too high, which only just passes, but is no better than guessing one value for all. The 16 free-energy barriers to a first reaction on metals were 26% off, mostly too low, which misses (rev-vdW-DF2 was 26% off, mostly too low, and misses). The 14 free-energy barriers to a layer's decomposition on metals were 51% off, mostly too high, which misses, and is no better than guessing one value for all (rev-vdW-DF2 was 50% off, and misses). The worst was four times too high, in a perfect layer that left its fragments no free site, and 3 more layers gave no value. The 10 chances that a precursor reacts at a collision were 4.2 decades off, too high in 8, which misses, and is no better than guessing one value for all (rev-vdW-DF2 was 4.0 decades off, too high in 8, and misses). About half of those references are our estimates from the dose that saturates a face, whereas the calculation is for its best site. The 12 chances that H₂ or CH₄ reacts at a collision with a metal were 1.6 decades off, too high in 12, which passes (rev-vdW-DF2 was 1.0 decades off, too high in 10, and passes). The 43 full layers' densities were 27% off, which misses. On metals the outcome was right for 42 of 43 molecules that react on heating, and 18 of 27 that leave whole, which misses. Another 5 of its slowest cases hadn't ended. No rate was checked for a precursor of Mo, Ru or Hf, on a native oxide, or for any precursor on a layer.", "The layer is one packing in a small periodic cell, on an ideal slab, and a missing molecule repeats in every cell. A real layer has a range of gaps, and boundaries and dirt, and can spread aside to make room. A co-reactant can also change it, as by hydrolysing a silane's remaining ligands. So these numbers don't say whether a real film grows. No barrier in a layer has been checked against a measurement.", "Forty cases on layers were searched again, from another seed and with twice the effort. In r²SCAN+rVV10, 76 bound states moved by 0.06 eV on average (5% of the binding), and three were lower by 0.2 to 0.9 eV. 126 reactions' tops moved by 0.15 eV (13% of their mean distance from the gas's level): 12 were lower by 0.2 to 1.3 eV, and 14 higher by 0.2 to 1.0. So the fastest rate at 250 °C moved over a hundredfold on 17 of 75 faces. Both searches share their potentials and their rules for sites, and can miss the same path.", "Outside the rates, energies are electronic ones, extrapolated to no smearing, with no zero-point, thermal or entropy terms and no spin–orbit coupling. They hold for this slab and coverage, and the slab's size wasn't varied for this case.", "These are calculated steps on ideal slabs, and no forecast of whether or where a film grows, even where the methods agree. A rule that we built on such steps called 22 of 50 published cases of selective deposition rightly (44%), where always saying “no selectivity” gets 25."], "on_the_full_layer": {"the_layer_alone": {"room_above_the_roomiest_site_Å": 3.0, "work_function_eV": 3.19, "dipole_e_Å": -0.67}, "binding": {"doubts": ["Some of these results are doubtful; see the notes after them."], "value": {"quantity": "adsorption energy of the whole precursor, which is negative where it binds", "eV": {"r²SCAN+rVV10": -0.76, "optB88-vdW": -0.92, "rev-vdW-DF2": -0.66}, "agreement": "The slab's 3 methods with dispersion agree on the sign, and span 0.26 eV, or 34% of r²SCAN+rVV10's value."}, "held_by": "no bond or hydrogen bond, going by distances", "shortest_distances_Å": {"its Ru to an inhibitor's H": 2.93}, "height_of_its_Ru_above_the_undisturbed_layer's_highest_heavy_atom_Å": 1.8, "bader_charge_of_the_bound_molecule_e": 0.01, "notes": ["optB88-vdW's values are less sure, since the program warned of the bound precursor (density in vacuum).", "rev-vdW-DF2's values are less sure, since the program warned of the bound precursor (density in vacuum)."], "notes_on_the_results": {"doubts": ["The program warned of the electronic state or energy of the bound precursor (density in vacuum)."]}}, "reactions": [{"sort": "scission of one of its C–H bonds on the face's metal atoms", "equation": "Ru(EtCp)₂ → C₁₄H₁₇Ru* + H*, by C–H scission, on the face's metal atoms", "outcome": "Its products didn't keep their bonds as DFT relaxed them."}], "not_searched": ["No attack on the inhibitor was searched, since none of the usual sorts suits it and this precursor.", "The clean face's reaction Ru(EtCp)₂ → Ru(EtCp)* + EtCp* wasn't searched here.", "The clean face's reaction Ru(EtCp)₂ → C₁₄H₁₇Ru* + H*, by C–H scission, with the H going to the face's N wasn't searched here."], "rates": {"celsius": [150, 250, 350], "gas_pressure_Pa": 10, "log10_collisions_with_a_site_per_second": [4.2, 4.1, 4.1], "the_whole_molecule": {"vibrations": "estimated", "entropy_of_adsorption_J_per_mol_K_at_250_C_and_1_bar": -198, "desorption": {"log10_prefactor_per_second_at_250_C": 18.2, "arrhenius_activation_energy_eV_at_250_C": {"r²SCAN+rVV10": 0.65, "rev-vdW-DF2": 0.54, "optB88-vdW": 0.81}, "log10_rate_constant_per_second": {"r²SCAN+rVV10": [10.5, 12.0, 13.0], "rev-vdW-DF2": [11.7, 13.0, "at once"], "optB88-vdW": [8.6, 10.5, 11.7], "spread": [3.1, 2.5, null]}}, "log10_share_of_sites_taken_if_it_did_not_react": {"r²SCAN+rVV10": [-6.3, -7.9, -8.9], "rev-vdW-DF2": [-7.6, -8.9, -9.7], "optB88-vdW": [-4.4, -6.3, -7.6], "spread": [3.2, 2.6, 2.1]}}}, "notes_on_the_results": {"doubts": ["No reaction with lasting products was found, which doesn't show that there is none."]}}, "on_the_layer_with_one_molecule_missing": {"the_layer_alone": {"room_above_the_roomiest_site_Å": 3.6, "work_function_eV": 3.14, "dipole_e_Å": -0.61}, "binding": {"doubts": ["Some of these results are doubtful; see the notes after them."], "value": {"quantity": "adsorption energy of the whole precursor, which is negative where it binds", "eV": {"r²SCAN+rVV10": -1.06, "optB88-vdW": -1.23, "rev-vdW-DF2": -0.9}, "agreement": "The slab's 3 methods with dispersion agree on the sign, and span 0.33 eV, or 31% of r²SCAN+rVV10's value."}, "held_by": "no bond or hydrogen bond, going by distances", "shortest_distances_Å": {"its H to the face's Ti": 2.81}, "height_of_its_Ru_above_the_undisturbed_layer's_highest_heavy_atom_Å": 0.2, "bader_charge_of_the_bound_molecule_e": -0.02, "notes": ["optB88-vdW's values are less sure, since the program warned of the bound precursor (density in vacuum).", "rev-vdW-DF2's values are less sure, since the program warned of the bound precursor (density in vacuum)."], "notes_on_the_results": {"doubts": ["The program warned of the electronic state or energy of the bound precursor (density in vacuum)."]}}, "reactions": [{"sort": "scission of one of its C–H bonds on the face's metal atoms", "equation": "Ru(EtCp)₂ → C₁₄H₁₇Ru* + H*, by C–H scission, on the face's metal atoms", "outcome": "DFT converged a saddle, which in the learned potential leads from the whole precursor to the products. On the way in between the inhibitors, the potential found no hump that lay above both its own top of the reaction and a level 1.1 eV under the gas.", "doubts": ["Some of these results are doubtful; see the notes after them."], "values": [{"quantity": "energy of the saddle, from the layer and the gas apart", "eV": {"r²SCAN+rVV10": 0.81, "optB88-vdW": 0.67, "rev-vdW-DF2": 1.03}, "agreement": "The slab's 3 methods with dispersion agree on the sign, and span 0.36 eV, or 44% of r²SCAN+rVV10's value."}, {"quantity": "barrier, from the bound precursor to the saddle", "eV": {"r²SCAN+rVV10": 1.86, "optB88-vdW": 1.9, "rev-vdW-DF2": 1.93}, "agreement": "The slab's 3 methods with dispersion span 0.07 eV, or 4% of r²SCAN+rVV10's value."}, {"quantity": "that top less the same reaction's on the clean face, each from its own reactants apart, in its own cell and at its own best site, which needn't be the same one", "eV": {"r²SCAN+rVV10": 0.48, "optB88-vdW": 0.46, "rev-vdW-DF2": 0.55}, "agreement": "The slab's 3 methods with dispersion agree on the sign, and span 0.09 eV, or 19% of r²SCAN+rVV10's value."}, {"quantity": "reaction energy with all the products on the surface, from the layer and the gas apart", "eV": {"r²SCAN+rVV10": -0.01, "optB88-vdW": -0.07, "rev-vdW-DF2": 0.39}, "agreement": "The slab's 3 methods with dispersion disagree on the sign, and span 0.46 eV."}], "notes": ["optB88-vdW's values are less sure, since the program warned of the reaction's top (density in vacuum).", "rev-vdW-DF2's values are less sure, since the program warned of the reaction's top (density in vacuum)."], "states": [{"state": "the reaction's top", "energy_eV": 0.81, "lengths_Å": {"C227–H236": 1.68, "H236–Ti124": 1.75, "C227–Ti124": 2.2}, "height_of_its_Ru_above_the_undisturbed_layer's_highest_heavy_atom_Å": -0.4, "bonded_neighbours_Å": {"Ti124": "H236 1.75, N160 2.13, N159 2.15, N156 2.18, N157 2.19, N104 2.34, C227 2.20", "C227": "C226 1.44, C228 1.45, Ti124 2.20, Ru221 2.26", "H236": "Ti124 1.75"}, "bader_charges_e": {"Ti124": 1.85, "C227": -0.34, "H236": -0.2}, "work_function_eV": 3.19, "dipole_e_Å": -0.66}, {"state": "the products on the surface", "energy_eV": -0.01, "lengths_Å": {"C227–H236": 3.73, "H236–Ti124": 3.47, "C227–Ti124": 2.16}, "height_of_its_Ru_above_the_undisturbed_layer's_highest_heavy_atom_Å": -0.5, "bonded_neighbours_Å": {"Ti124": "N160 2.12, N156 2.12, N159 2.13, N157 2.14, N104 2.26, C227 2.16", "C227": "C226 1.44, C228 1.45, Ti124 2.16, Ru221 2.22", "H236": "Ti129 1.73"}, "bader_charges_e": {"Ti124": 1.97, "C227": -0.43, "H236": -0.48}, "work_function_eV": 3.39, "dipole_e_Å": -0.86}], "positions_Å": {"the reaction's top": "N104 1.34 10.69 10.26; Ti124 1.35 10.65 12.59; N156 -0.69 11.34 12.32; N157 2.03 12.72 12.33; N159 0.61 8.65 12.32; N160 3.38 10.05 12.34; Ru221 0.74 10.22 16.65; C222 0.04 12.24 16.56; C223 1.45 12.28 16.81; C224 2.13 12.88 18.00; C225 3.40 12.16 18.42; C226 2.08 11.66 15.67; C227 1.10 11.27 14.69; C228 -0.17 11.61 15.29; H229 -0.73 12.63 17.22; H230 2.37 13.93 17.78; H231 1.41 12.90 18.83; H232 3.18 11.11 18.65; H233 3.85 12.63 19.29; H234 4.14 12.17 17.62; H235 3.15 11.54 15.56; H236 1.66 9.80 14.09; H237 -1.14 11.44 14.84; C238 0.92 9.11 18.53; C239 -0.46 9.17 18.13; C240 -1.60 9.74 18.91; C241 -2.37 8.65 19.66; C242 -0.56 8.52 16.87; C243 0.74 8.05 16.48; C244 1.65 8.42 17.51; H245 1.32 9.51 19.45; H246 -1.23 10.49 19.61; H247 -2.28 10.25 18.22; H248 -1.72 8.13 20.37; H249 -2.76 7.90 18.96; H250 -3.22 9.07 20.21; H251 -1.47 8.41 16.30; H252 0.99 7.53 15.57; H253 2.71 8.21 17.52"}, "notes_on_the_results": {"doubts": ["The program warned of the electronic state or energy of the reaction's top (density in vacuum)."]}}], "not_searched": ["No attack on the inhibitor was searched, since none of the usual sorts suits it and this precursor.", "The clean face's reaction Ru(EtCp)₂ → Ru(EtCp)* + EtCp* wasn't searched here.", "The clean face's reaction Ru(EtCp)₂ → C₁₄H₁₇Ru* + H*, by C–H scission, with the H going to the face's N wasn't searched here."], "rates": {"celsius": [150, 250, 350], "gas_pressure_Pa": 10, "log10_collisions_with_a_site_per_second": [4.2, 4.1, 4.1], "the_whole_molecule": {"vibrations": "estimated", "entropy_of_adsorption_J_per_mol_K_at_250_C_and_1_bar": -198, "desorption": {"log10_prefactor_per_second_at_250_C": 18.2, "arrhenius_activation_energy_eV_at_250_C": {"r²SCAN+rVV10": 0.94, "rev-vdW-DF2": 0.79, "optB88-vdW": 1.12}, "log10_rate_constant_per_second": {"r²SCAN+rVV10": [7.0, 9.2, 10.6], "rev-vdW-DF2": [8.9, 10.7, 11.9], "optB88-vdW": [4.9, 7.5, 9.2], "spread": [4.0, 3.2, 2.7]}}, "log10_share_of_sites_taken_if_it_did_not_react": {"r²SCAN+rVV10": [-2.8, -5.0, -6.5], "rev-vdW-DF2": [-4.7, -6.5, -7.8], "optB88-vdW": [-0.8, -3.3, -5.1], "spread": [3.9, 3.2, 2.7]}}, "reactions": [{"equation": "Ru(EtCp)₂ → C₁₄H₁₇Ru* + H*, by C–H scission, on the face's metal atoms", "note": "By r²SCAN+rVV10 at 150 °C its H could return within a second, so its rate holds only if that H is carried off.", "vibrations": "estimated", "over_its_transition_state_from_the_bound_molecule": {"log10_prefactor_per_second_at_250_C": 12.8, "arrhenius_activation_energy_eV_at_250_C": {"r²SCAN+rVV10": 1.69, "rev-vdW-DF2": 1.76, "optB88-vdW": 1.73}, "log10_rate_constant_per_second": {"r²SCAN+rVV10": [-7.3, -3.5, -0.9], "rev-vdW-DF2": [-8.2, -4.2, -1.4], "optB88-vdW": [-7.9, -3.9, -1.2], "spread": [0.9, 0.7, 0.5]}}, "log10_reverse_rate_constant_per_second": {"r²SCAN+rVV10": [3.3, 5.1, 6.3], "rev-vdW-DF2": [5.4, 6.8, 7.7], "optB88-vdW": [4.2, 5.8, 6.9], "spread": [2.1, 1.7, 1.4]}, "log10_chance_that_a_colliding_molecule_reacts_before_it_leaves": {"r²SCAN+rVV10": [-14.3, -12.7, -11.5], "rev-vdW-DF2": [-17.0, -14.8, -13.3], "optB88-vdW": [-12.7, -11.4, -10.4], "spread": [4.3, 3.4, 2.9]}, "log10_rate_per_site_per_second": {"r²SCAN+rVV10": [-10.2, -8.5, -7.4], "rev-vdW-DF2": [-12.8, -10.7, -9.2], "optB88-vdW": [-8.6, -7.2, -6.3], "spread": [4.2, 3.5, 2.9]}}]}}, "run_times": ["annealing of the layer with the learned potential PET-MAD and D3(BJ), 2 runs (220 to 235 atoms): 536 to 1,223 s each on 16 vCPUs (AMD EPYC, Intel Xeon).", "search for the precursor's poses on the layer with the learned potential PET-MAD and D3(BJ), 2 runs (253 to 268 atoms): 2,079 to 3,503 s each on 16 vCPUs (AMD EPYC).", "search for the precursor's reaction in the layer with the learned potential PET-MAD and D3(BJ), 2 runs (253 to 268 atoms): 5,935 to 6,435 s each on 16 vCPUs (AMD EPYC).", "r²SCAN+rVV10 relaxation of a molecule in the DFT code, with the learned potential PET-MAD choosing the steps (33 atoms): 253 s on 16 vCPUs (AMD EPYC).", "r²SCAN+rVV10 single point of a molecule in the DFT code, with a search for lower electronic states (33 atoms): 33 s on 16 vCPUs (AMD EPYC).", "r²SCAN+rVV10 relaxation, with the learned potential PET-MAD choosing the steps, 3 runs (268 atoms): 184 to 755 s each on 32 vCPUs (AMD EPYC).", "anneals by molecular dynamics, and relaxations with a learned potential, and not DFT, 4 runs (253 to 268 atoms): 99 to 223 s each on one shared H100.", "r²SCAN+rVV10 single point, with a search for lower electronic states (268 atoms): 719 s on 32 vCPUs (AMD EPYC).", "r²SCAN+rVV10 relaxation, with the learned potential PET-MAD choosing the steps, 7 runs (220 to 253 atoms): 79 to 461 s each on 16 vCPUs (AMD EPYC, Intel Xeon).", "r²SCAN+rVV10 single point, with a search for lower electronic states, 5 runs (220 to 253 atoms): 921 to 1,969 s each on 16 vCPUs (AMD EPYC, Intel Xeon).", "rev-vdW-DF2 single point, with a search for lower electronic states, 5 runs (220 to 253 atoms): 497 to 1,798 s each on 16 vCPUs (Intel Xeon).", "optB88-vdW single point, with a search for lower electronic states, 5 runs (220 to 253 atoms): 615 to 3,069 s each on 16 vCPUs (AMD EPYC, Intel Xeon).", "rev-vdW-DF2 single point of a molecule in the DFT code, with a search for lower electronic states (33 atoms): 31 s on 16 vCPUs (Intel Xeon).", "optB88-vdW single point of a molecule in the DFT code, with a search for lower electronic states (33 atoms): 23 s on 16 vCPUs (AMD EPYC).", "rev-vdW-DF2 single point, with a search for lower electronic states (268 atoms): 737 s on 32 vCPUs (Intel Xeon).", "optB88-vdW single point, with a search for lower electronic states (268 atoms): 1,698 s on 32 vCPUs (Intel Xeon).", "r²SCAN+rVV10 search for a saddle in the DFT code, with the learned potential PET-MAD choosing the steps, 2 runs (253 atoms): 422 to 562 s each on 16 vCPUs (AMD EPYC)."]}